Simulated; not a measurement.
{"formula": "NbAl2", "space_group": "Cmcm", "property": "plasma frequency and Fermi velocity", "method": {"name": "r²SCAN", "program": "The DFT code and BoltzTraP2 26.3.1", "known_error": "In our tests on 28 metals, its plasma frequencies missed the measured ones by 13% in the median and were mostly too high, most of all in the magnets Fe and FeSn, at 1.7 and 2.6 times the measured."}, "notes": ["BoltzTraP2 interpolated the bands from 364 irreducible k-points. The sums over the Fermi surface are at 300 K, without spin–orbit coupling. The plasma frequency is Drude's, unscreened. All electrons are taken to have one mean free path λ, which isn't calculated. Correlations that make electrons heavier are left out."], "structure": {"cell": {"a": 3.885, "b": 13.351, "c": 3.775}, "sites": [["Nb", "4c", 0, 0.0875, 0.25], ["Al", "4c", 0, 0.4235, 0.25], ["Al", "4c", 0, 0.7503, 0.25]], "relaxed_in": "r²SCAN", "starting_structure": "a calculated one from the Alexandria database"}, "values": {"plasma_frequency_eV": 4.07, "rms_fermi_velocity_1e5_m_per_s": 5.91, "resistivity_times_mean_free_path_1e-16_ohm_m2": 18.7, "lowest_plasma_frequency_eV": 3.27, "highest_plasma_frequency_eV": 5.26, "resistivity_times_mean_free_path_along_best_axis_1e-16_ohm_m2": 11.3, "resistivity_times_mean_free_path_along_worst_axis_1e-16_ohm_m2": 28.1}, "ground_state": {"method": "r²SCAN", "program": "dft", "energy_above_hull_meV_per_atom": 77, "magnetic_order": "none"}, "notes_on_the_results": {"notes": ["The plasma frequency is 5.26 eV along c, 3.38 along b and 3.27 along a, with a root mean square of 4.07. On their own k-mesh, these sums have 0.30 states per eV and atom at the Fermi level.", "The resistivity times λ is 11.3 × 10⁻¹⁶ Ω m² along c, 27.5 along a and 28.1 along b, with a harmonic mean of 18.7.", "The remaining notes are on the crystal's structure and ground state.", "Another structure of this formula, one from Alexandria in space group I4_1/amd, lies 27 meV per atom below the crystal."]}, "run_times": {"this_property": ["r²SCAN single point with band energies, 2 runs (6 atoms, 448 k-points): 13 s (bands at 138 k-points) and 19 s (bands at 320 k-points) on 4 vCPUs (Intel Xeon).", "r²SCAN single point with band energies (6 atoms, 448 k-points, bands at 364 k-points): 10 s on 16 vCPUs (Intel Xeon).", "BoltzTraP2, band interpolation and Boltzmann transport, 2 runs (6 atoms, 4 bands): 5 s (364 irreducible k-points) and 6 s (138 irreducible k-points) on 4 vCPUs (AMD EPYC).", "Together these used 5.5 vCPU-minutes."]}}